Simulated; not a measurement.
{"formula": "Sc4SiSe2", "space_group": "Cmcm", "property": "relaxed structure and formation energy", "method": {"name": "r²SCAN", "program": "dft", "known_error": "On compounds other than oxides and halides in our tests, it missed measured formation enthalpies by 0.06 eV per atom and volumes by 1.6% on average. Its competing phases and elements may have used any of our builds. Put on one zero, their energies agreed within 0.13 meV per atom in nine of ten, but about one magnetic run in fifty ended in another state."}, "notes": ["A learned potential took the relaxation's first steps, and DFT finished it. No distortion of lower symmetry was looked for, except any that an order of spins or orbitals brings, so the crystal may be unstable against one.", "The hull is built from a list of measured and predicted phases of these elements, in the same method. Most of those were relaxed by a learned potential and then loosely by DFT, which in a few left the potential's cell as it was.", "In our tests the cohesive energies of 22 transition metals missed by 0.4 eV per atom on average, and a compound carries its elements' errors in proportion.", "The states at the Fermi level are averaged over about 0.1 eV.", "A label such as Sc1 counts that element's sites, in the structure's order.", "The formation energy is relative to hcp Sc (ferromagnetic in r²SCAN, unlike the real metal; the moments lower that metal by about 40 meV per Sc atom), diamond Si and trigonal Se.", "Our list of phases has no other structure of this formula, so none was compared."], "caution": "Some of these results are doubtful; see the notes after them.", "values": {"formation_energy_eV_per_atom": -1.269, "energy_above_hull_meV_per_atom": 89, "cohesive_energy_eV_per_atom": 4.96, "band_gap_eV": 0.0, "states_at_fermi_level_per_eV_per_atom": 0.63, "unenhanced_sommerfeld_coefficient_mJ_per_K2_per_mol_of_atoms": 1.49, "density_g_per_cm3": 4.12, "volume_Å3_per_atom": 21.09, "magnetic_order": "ferromagnetic", "kind_of_order_is_decided_in_this_method": false, "net_moment_μB_per_formula_unit": 0.65, "dimensions_of_bonding": 3, "is_polar": false, "nearest_neighbours_Å": {"Sc–Se": 2.6, "Sc–Si": 2.68}, "neighbours": {"Sc1": "4 Se at 2.68 Å and 2 Si at 3.39 Å [ScSe₄ square]", "Sc2": "2 Se at 2.60 Å, 2 Si at 2.68 Å and 12 Sc at 3.64 to 3.80 Å", "Sc3": "3 Se (1 at 2.62 and 2 at 2.72 Å), 2 Si at 2.82 Å and 11 Sc (1 at 3.02 and 10 at 3.64 to 3.83 Å)", "Si": "8 Sc (2 at 2.68, 4 at 2.82 and 2 at 3.39 Å)", "Se": "6 Sc at 2.60 to 2.72 Å [SeSc₆ octahedron]"}, "shortest_distances_of_other_pairs_Å": {"Si–Si": 3.8}, "lowest_mixture_of_other_formulas": [{"formula": "ScSe", "space_group": "P6_3/mmc", "share_of_atoms": 0.571, "formation_energy_eV_per_atom": -1.836, "structure_is_by_analogy": true}, {"formula": "Sc5Si3", "space_group": "P6_3/mcm", "share_of_atoms": 0.381, "formation_energy_eV_per_atom": -0.81, "structure_is_from": "the Materials Project"}, {"formula": "Sc", "share_of_atoms": 0.048}], "energy_above_that_mixture_meV_per_atom": 89}, "structure": {"cell": {"a": 3.803, "b": 12.415, "c": 12.505}, "sites": [["Sc", "4a", 0, 0, 0], ["Sc", "4c", 0, 0.454, 0.25], ["Sc", "8f", 0, 0.2793, 0.6292], ["Si", "4c", 0, 0.1058, 0.25], ["Se", "8f", 0, 0.362, 0.0631]], "relaxed_in": "r²SCAN", "before_relaxation": {"source": "a calculated one from the Alexandria database", "space_group": "Cmcm", "cell": {"a": 3.816, "b": 12.413, "c": 12.518}, "sites": [["Sc", "4a", 0, 0, 0], ["Sc", "4c", 0, 0.4567, 0.25], ["Sc", "8f", 0, 0.2798, 0.6286], ["Si", "4c", 0, 0.1075, 0.25], ["Se", "8f", 0, 0.3616, 0.0641]]}}, "notes_on_the_results": {"notes": ["Through its 4 Se, Sc1 shares edges with 4 Sc, and corners with 12 Sc (Sc–Se–Sc 89 to 179°). Through its 2 Se, Sc2 shares corners with 10 Sc (Sc–Se–Sc 89 to 177°). Through its 3 Se, Sc3 shares edges with 3 Sc, and corners with 9 Sc (Sc–Se–Sc 89 to 179°). That count leaves out Si.", "The ScSe in the mixture lies 33 meV per atom below a measured form, which is in space group Fm-3m (COD 1537916).", "The magnetic order is undecided, since the lowest states are too close to rank with confidence. DFT often gives a metal weak moments that the real one lacks, so this one's may not be real."]}, "run_times": {"relaxation_and_ground_state": ["The learned potential PET-MAD, first guess at the structure, which DFT may not use (14 atoms): 19 s on 4 vCPUs (AMD EPYC).", "r²SCAN single point, 5 runs (14 atoms): from 11 s (108 k-points, light settings) to 35 s (108 k-points, spin-polarised, light settings) on 4 vCPUs (AMD EPYC), summing to 2.2 min.", "r²SCAN single point, 9 runs: from 15 s (14 atoms, 324 k-points) to 49 s (14 atoms, 324 k-points, spin-polarised) on 16 vCPUs (AMD EPYC), summing to 5.1 min.", "r²SCAN relaxation, 2 runs (14 atoms, 180 k-points): 14 s (4 steps) and 45 s (spin-polarised, 6 steps) on 16 vCPUs (AMD EPYC).", "r²SCAN single point with band energies (14 atoms, 324 k-points, bands at 147 k-points, spin-polarised): 1.9 min on 16 vCPUs (AMD EPYC).", "Together these used 2.3 vCPU-hours."]}}